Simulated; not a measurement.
{"formula": "Zr3Ru2Si4", "space_group": "C2/m", "property": "relaxed structure and formation energy", "method": {"name": "r²SCAN", "program": "dft", "known_error": "On alloys and other crystals with few anions or none in our tests, it missed measured formation enthalpies by 0.05 eV per atom and volumes by 1.5% on average. Its competing phases and elements may have used any of our builds. Put on one zero, their energies agreed within 0.13 meV per atom in nine of ten, but about one magnetic run in fifty ended in another state."}, "notes": ["A learned potential took the relaxation's first steps, and DFT finished it. No distortion of lower symmetry was looked for, except any that an order of spins or orbitals brings, so the crystal may be unstable against one.", "The hull is built from a list of measured and predicted phases of these elements, in the same method. Most of those were relaxed by a learned potential and then loosely by DFT, which in a few left the potential's cell as it was.", "In our tests the cohesive energies of 22 transition metals missed by 0.4 eV per atom on average, and a compound carries its elements' errors in proportion.", "The states at the Fermi level are averaged over about 0.1 eV.", "A label such as Zr1 counts that element's sites, in the structure's order.", "The formation energy is relative to ω-Zr (lower in r²SCAN than its usual form), hcp Ru and diamond Si.", "Our list of phases has no other structure of this formula, so none was compared."], "values": {"formation_energy_eV_per_atom": -0.875, "energy_above_hull_meV_per_atom": 76, "cohesive_energy_eV_per_atom": 6.25, "band_gap_eV": 0.0, "states_at_fermi_level_per_eV_per_atom": 0.43, "unenhanced_sommerfeld_coefficient_mJ_per_K2_per_mol_of_atoms": 1.02, "density_g_per_cm3": 6.61, "volume_Å3_per_atom": 16.43, "magnetic_order": "none", "dimensions_of_bonding": 3, "is_polar": false, "nearest_neighbours_Å": {"Ru–Si": 2.33, "Zr–Si": 2.71}, "neighbours": {"Zr1": "8 Si (4 at 2.90, 2 at 2.94 and 2 at 3.09 Å), 4 Ru at 3.40 Å and 6 Zr (4 at 3.62 and 2 at 3.73 Å)", "Zr2": "7 Si at 2.71 to 2.94 Å, 4 Ru (1 at 2.90, 2 at 2.93 and 1 at 3.01 Å) and 4 Zr (1 at 3.20, 2 at 3.62 and 1 at 3.73 Å) [1 more Si at 3.31 Å]", "Ru": "4 Si (2 at 2.33, 1 at 2.35 and 1 at 2.42 Å), 6 Zr (4 at 2.90 to 3.01 and 2 at 3.40 Å) and 2 Ru at 2.94 Å", "Si1": "3 Ru (2 at 2.33 and 1 at 2.42 Å), 1 Si at 2.64 Å and 5 Zr (2 at 2.84 and 3 at 2.94 Å)", "Si2": "1 Ru at 2.35 Å, 2 Si at 2.47 Å and 6 Zr at 2.71 to 3.09 Å"}, "lowest_mixture_of_other_formulas": [{"formula": "Zr2Ru3Si4", "space_group": "C2/c", "share_of_atoms": 0.5, "formation_energy_eV_per_atom": -0.917, "structure_is_from": "the Materials Project"}, {"formula": "ZrSi", "space_group": "Cmcm", "share_of_atoms": 0.333, "formation_energy_eV_per_atom": -0.98, "structure_is_from": "the Materials Project"}, {"formula": "ZrRuSi", "space_group": "Ima2", "share_of_atoms": 0.167, "formation_energy_eV_per_atom": -0.999, "structure_is_by_analogy": true}], "energy_above_that_mixture_meV_per_atom": 76}, "structure": {"cell": {"a": 10.169, "b": 4.018, "c": 7.714, "beta": 110.24}, "sites": [["Zr", "2a", 0, 0, 0], ["Zr", "4i", 0.3765, 0, 0.3033], ["Ru", "4i", 0.3155, 0, 0.6435], ["Si", "4i", 0.0862, 0, 0.4057], ["Si", "4i", 0.2814, 0, 0.9295]], "relaxed_in": "r²SCAN", "before_relaxation": {"source": "a calculated one from the Alexandria database", "space_group": "C2/m", "cell": {"a": 10.23, "b": 4.03, "c": 7.757, "beta": 110.63}, "sites": [["Zr", "2a", 0, 0, 0], ["Zr", "4i", 0.3767, 0, 0.3035], ["Ru", "4i", 0.3159, 0, 0.6443], ["Si", "4i", 0.0847, 0, 0.4046], ["Si", "4i", 0.282, 0, 0.9298]]}}, "notes_on_the_results": {"notes": ["The ZrRuSi in the mixture lies 10 meV per atom below a measured form, which is in space group P-62m (COD 1527597).", "No lower state came from starting with parallel or opposed spins."]}, "run_times": {"relaxation_and_ground_state": ["The learned potential PET-MAD, first guess at the structure, which DFT may not use (9 atoms): 16 s on 4 vCPUs (AMD EPYC).", "r²SCAN single point, 4 runs (9 atoms): from 7 s to 16 s (both of those: 240 k-points, light settings) on 4 vCPUs, summing to 47 s.", "r²SCAN single point, 9 runs: from 5 s (9 atoms, 240 k-points, spin-polarised, light settings) to 17 s (18 atoms, 120 k-points, spin-polarised, light settings) on 16 vCPUs, summing to 90 s.", "r²SCAN relaxation (9 atoms, 288 k-points, 6 steps): 13 s on 16 vCPUs (Intel Xeon).", "r²SCAN single point with band energies (9 atoms, 288 k-points, bands at 432 k-points): 8 s on 16 vCPUs (AMD EPYC).", "Together these used 34 vCPU-minutes."]}}